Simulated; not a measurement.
{"formula": "YPd5Si2", "space_group": "Immm", "property": "optical response and colour of a metal", "method": {"name": "r²SCAN", "program": "dft", "known_error": "In our tests on 21 metals, its reflectance near 633 nm missed the measured one by 4 percentage points in the median, but by 19 to 28 in copper, TiN and AuAl₂, and in an earlier test by 38 in VN."}, "notes": ["The spectrum is that of independent particles, without local fields or spin–orbit coupling. The free electrons' damping isn't calculated, but taken as 0.1 eV. The transitions between bands are smeared by 0.1 eV, and their lifetimes, which would smooth peaks and dips, are left out.", "A reflectance is a flat surface's at normal incidence, and the colour is that of its mirror reflection in daylight. They and ε are means over polarisations. The film is free-standing and has that mean ε, and the sunlight is AM1.5G. The sphere is far smaller than the wavelength, and a value for a range is a mean over photon energy.", "The lowest plasmon is taken as the first energy at which ε₁ rises through zero with an ε₂ under 2, or under 5 if that zero is sharp. The strongest peak of energy loss can lie far higher. Over 8 eV ε₁ often grazes zero, so the plasmon can be many eV wide, and another zero could have counted. Its energy hasn't been tested against measurement."], "values": {"unscreened_plasma_energy_of_free_electrons_eV": 3.82, "least_unscreened_plasma_energy_over_polarisations_eV": 3.15, "polarisation_of_plasmon_and_onset": "along b", "lowest_plasmon_eV": 14.6, "interband_onset_eV": null, "reflectance_percent": {"450 nm": 52, "550 nm": 60, "633 nm": 61, "650 nm": 61}, "permittivity_at_633_nm": {"ε1": -6.5, "ε2": 20}, "interband_ε2": {"0.5 eV": 63, "0.75 eV": 54, "1 eV": 44, "1.25 eV": 33, "1.5 eV": 26, "2 eV": 19, "3 eV": 9.5, "5 eV": 5.9}, "plasmonic_quality_−ε1/ε2_at_633_nm": 0.33, "colour_CIELAB": {"L*": 82, "a*": -1, "b*": 7, "C*": 7}, "sunlight_absorbed_by_an_opaque_piece_percent": 38, "daylight_through_a_10_nm_film_percent": 27, "width_of_hyperbolic_range_eV": 0.0, "absorption_of_a_small_sphere_in_water_um2_per_um3": {"400 to 700 nm": 21, "700 to 1350 nm": 4.7}, "mean_interband_ε2_from_800_to_2500_nm": 43}, "structure": {"cell": {"a": 3.838, "b": 7.011, "c": 9.702}, "sites": [["Y", "2a", 0, 0, 0], ["Pd", "2d", 0.5, 0, 0.5], ["Pd", "8l", 0, 0.1982, 0.3503], ["Si", "4j", 0.5, 0, 0.2545]], "relaxed_in": "r²SCAN", "starting_structure": "a calculated one from the Alexandria database"}, "ground_state": {"method": "r²SCAN", "program": "dft", "energy_above_hull_meV_per_atom": 65, "magnetic_order": "none"}, "notes_on_the_results": {"notes": ["The free electrons' plasma energy is 3.82 eV (3.8 along a, 4.4 along b and 3.1 along c). The plasmon is given for light polarised along b, where the crystal conducts best. That polarisation's ε₁ first rises through zero at 3.97 eV, but with an ε₂ of 7.1 that is too damped to count as a plasmon. The lowest zero that is sharp, or has little loss, is the plasmon at 14.60 eV.", "For light polarised along b, the ε₂ of the transitions between bands is already over 1 at 0.3 eV, the lowest energy that is looked at, so no onset is given. A clear window, in which it stays under 1 just above the plasmon, is looked for only where the plasmon lies under 5 eV.", "At 633 nm, depending on the polarisation, it reflects 56% along a, 65% along b and 62% along c, a contrast of 9 points.", "The absorption of a small sphere of it in water has no strong, clear peak between 0.5 and 5 eV, but rises to 67 μm² per μm³ by 5 eV. The sphere's plasmon needs ε₁ near −3.5 and a small ε₂.", "From 6.78 eV to 8 eV, the highest that is looked at, ε₁ is negative for one polarisation and positive for another, and that is the widest of several such stretches. But to count as hyperbolic it has to be larger in size than ε₂ in both, and no such range is 0.05 eV wide. Within that stretch it comes nearest at 7.73 eV, where ε is −0.21 + 3.8i along a, −1.0 + 4.3i along b and 1.1 + 4.6i along c."]}, "run_times": {"this_property": ["r²SCAN single point with independent-particle optics (8 atoms, 540 k-points, 270-point k-mesh for the optics, 126 bands, k·p interpolation between the k-points): 85 s on 4 vCPUs (AMD EPYC)."]}}